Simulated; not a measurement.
{"formula": "C14H6K2O18Tb2", "space_group": "P-1", "property": "point defect", "of": {"defect": "N on O's site", "site": ["O", "2i", 0.4797, 0.9259, 0.2138]}, "method": {"name": "HSE06 supercell at one k-point, with the atoms held where r²SCAN+rVV10 left them after a search in PBEsol, and corrected for its size", "program": "VASP 6.6.1, with our DFT code for the band gap and the permittivities, and pydefect 0.10.1 for the correction"}, "notes": ["A real Tb ion may take a hole itself, and turn tetravalent, so a state or level that has holes on other atoms may not be real.", "Only the nearest neighbours are listed, so longer bonds may be left out.", "The remaining notes are on the crystal's structure and ground state.", "Tb is calculated as trivalent, with its 4f electrons held in the core, so their moment and levels are left out. Its PAW file is pslibrary's, regenerated with an added f projector that was set by agreement with VASP.", "Tb's filled 4f level can really lie above the anions' bands, and narrow the gap greatly.", "The gap in r²SCAN+rVV10 is usually too narrow, unless a real 4f level lies inside it."], "caution": "Some of these results are doubtful; see the notes after them.", "structure": {"cell": {"a": 6.619, "b": 7.488, "c": 10.797, "alpha": 100.44, "beta": 103.08, "gamma": 106.99}, "sites": [["K", "2i", 0.1317, 0.3765, 0.3966], ["Tb", "2i", 0.1313, 0.8463, 0.2467], ["H", "2i", 0.1344, 0.1754, 0.1102], ["H", "2i", 0.363, 0.2307, 0.2249], ["H", "2i", 0.4399, 0.7848, 0.9357], ["C", "2i", 0.0315, 0.4375, 0.045], ["C", "2i", 0.2964, 0.4799, 0.7259], ["C", "2i", 0.3682, 0.1316, 0.8067], ["C", "2i", 0.4004, 0.4858, 0.8671], ["C", "2i", 0.4346, 0.3246, 0.9042], ["C", "2i", 0.466, 0.6594, 0.964], ["C", "2i", 0.484, 0.0995, 0.5085], ["O", "2i", 0.0078, 0.2667, 0.9883], ["O", "2i", 0.1009, 0.5146, 0.1662], ["O", "2i", 0.1116, 0.3472, 0.6625], ["O", "2i", 0.1649, 0.0363, 0.7561], ["O", "2i", 0.2089, 0.1383, 0.1853], ["O", "2i", 0.3065, 0.1017, 0.4378], ["O", "2i", 0.3635, 0.759, 0.4089], ["O", "2i", 0.392, 0.6088, 0.6789], ["O", "2i", 0.4797, 0.9259, 0.2138]], "relaxed_in": "r²SCAN+rVV10", "starting_structure": "a measured one from the Crystallography Open Database"}, "values": {"host_band_gap_eV": 4.53, "stable_charges": null, "transition_levels": [{"charges": "+1/-1", "above_valence_band_eV": null, "below_conduction_band_eV": null}]}, "ground_state": {"method": "r²SCAN+rVV10", "program": "our DFT code", "energy_above_hull_meV_per_atom": 98, "magnetic_order_without_4f_moments": "none"}, "notes_on_the_results": {"notes": ["Charges from +1 to −1 were calculated, in a supercell of 126 atoms whose images lie 11.3 Å apart. There, at one mean-value k-point, away from Γ, VASP relaxed twelve defect structures with PBEsol, and then, with r²SCAN+rVV10, the best at each charge that the defect held. A relaxation stops, often at its first step in the second functional, once it is predicted to gain under 4 meV more in the first or 8 meV in the second, and that gain is counted. One that runs out of steps may have up to 50 meV left. The size correction (after Kumagai and Oba) uses a static permittivity of 4.5 to 9.1 by axis. Of three sites it is on the one that is lowest at a charge of −1, by 0.06 and 0.33 eV in PBEsol. Its other charges were started only there, and on another site its levels may differ. Of the nine sites that O has, only three were calculated.", "VASP then ran HSE06 on three of the defect's structures and on the perfect cell, with the atoms held. Those are the states that were stable in r²SCAN or might become so, and the hybrid hasn't tested any other charge. The valence-band top is the perfect cell's highest level, moved by r²SCAN's step from its k-point to the true top, and the gap of 4.5 eV is HSE06's by our DFT code. The 4f electrons of Tb are held in the core, so any band edge, level or trapping that they would bring is left out.", "The study in r²SCAN has these doubts. At a charge of −1, but for the move of the conduction-band bottom to HSE06's, electrons are bound hardly more deeply than in the perfect crystal, if at all, and may lie on the host. So that charge isn't counted. Whether a charge more negative than +1 is stable isn't known, since that turns on an energy that this method can't give. The hybrid ran only on its structures, so a level beside a charge of −1 isn't settled here either.", "As the Fermi level rises through the gap, the defect's charge seems to go from +1 to −1. (+1/−1) isn't settled, and came out 3.24 eV above the valence-band top and 1.29 eV below the conduction-band bottom. It takes more than one electron at once, but there the charge 0 lies 0.07 eV higher, so near that a negative U isn't shown.", "Counting from the valence-band top, the study from r²SCAN+rVV10's energies, in the same gap, has (+1/−1) at 3.10 eV. Not all of that study's levels are settled.", "At a charge of −1, it has 1 C at 1.26 Å, where O had 1 C at 1.25 Å. At a charge of +1, it has 2 C at 1.21 to 1.40 Å, where O had 1 C at 1.25 Å, and lies 1.1 Å off the site, and one O atom has moved 1.6 Å off its site.", "HSE06 often makes so wide a gap too narrow, by a few tenths of an eV or, in the widest, by over 2 eV, so levels may lie further from one edge or both than is given, and one just inside the true gap may be missed."], "on_the_method": {"known_error": "Only two deep acceptors' levels were checked, which were 0.06 and 0.13 eV deeper than measured."}}, "run_times": {"this_property": ["Our DFT code, r²SCAN single point, 2 runs (42 atoms): 6 s (24 k-points) and 17 s (96 k-points) on 16 vCPUs (Intel Xeon).", "Our DFT code, r²SCAN single point with band energies, 3 runs (42 atoms): from 13 s (60 k-points, bands at 4 k-points) to 24 s (24 k-points, bands at 91 k-points) on 16 vCPUs (Intel Xeon), summing to 52 s.", "Our DFT code, HSE06 single point with band energies (42 atoms, 18 k-points, bands at 3 k-points): 8.4 min on 16 vCPUs (Intel Xeon).", "Our DFT code, r²SCAN DFPT Γ-point phonons, permittivity and Born charges with their ground state (42 atoms, 24 k-points, 128-point k-mesh for the field's response in a reduced basis): 55 min on 16 vCPUs (Intel Xeon).", "pydefect, finite-size charge corrections, 14 runs: 2 to 3 s each on 4 vCPUs (AMD EPYC), summing to 39 s.", "Its runs, timed or not, include those on the perfect crystal, and the semilocal search for the defect's structures."]}}